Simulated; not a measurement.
{"molecule": "BCl3(SMe2)", "what": "The cross section and rate for the ionisation of trichloro(dimethyl sulfide)boron by electrons, with its polarisability, in the gas", "formula": "C2H6BCl3S", "ligands": {"SMe2": "dimethyl sulfide"}, "about": "Each species is calculated as one molecule in vacuum, in its lowest form found. Molecules are chosen to fill series, and some have never been made.", "series": ["The ions of MCl3(SMe2), in the gas", "The ions of B(SMe2)X3, in the gas", "The ions of BCl3L (L neutral), in the gas"], "method": {"structure": "The lowest form found of the neutral, a singlet, from starts that the learned potential OrbMol-v2 proposed. It was relaxed in ωB97X-D3(BJ), in PySCF.", "cross_section": "The binary-encounter-Bethe (BEB) model of Kim and Rudd (Phys. Rev. A 50, 3954), a formula with no fitted constant, on the binding and kinetic energies of Hartree–Fock orbitals from PySCF 2.15.1. Those are in def2-TZVP. The level with the largest share (94%) of the orbital that ωB97X-D3(BJ)'s ion lacks is moved to ωB97M-V's vertical ionisation energy, as is any that lies above that, and the others keep Hartree–Fock's energies, which are often too deep. The rates depend strongly on those levels, so they're rougher than the peak. It's the total over all the ions that a collision gives, but leaves out excitation followed by autoionisation. Orbitals of like energies are listed together. Atoms beyond Ne have that basis uncontracted, and SBKJC core potentials, after Huo and Kim (Chem. Phys. Lett. 319, 576). Ionisation from those cores is left out.", "on_G₀W₀'s_levels": "The same sum, on ωB97X-D3(BJ)'s orbitals in that basis, with their binding energies from PySCF's G₀W₀ (density-fitted, by analytic continuation), and with no level moved. Each estimates a band of the photoelectron spectrum, without spin–orbit coupling, though beyond about 20 eV a real band often breaks up into satellites. Levels that DFT puts deeper than 40 eV only keep DFT's energies, and are marked so. A level's make-up is Löwdin's, in the free atoms' orbitals.", "dipole_and_polarisability": "ωB97M-V without its VV10 term, in PySCF, with all electrons in x2c-TZVPPall and diffuse functions. The polarisability is the electronic part alone, from the dipole in small static fields."}, "checks_against_measurements": ["On 13 measured peak cross sections of main-group molecules (etchants, CO2 and halides of Si, Ga, Ge and Sn), BEB on Hartree–Fock's levels is off by a mean of 1.54 Å² (20.6%), and it misses the limits that were set beforehand (20% in values, 50% in their differences, and 85% of those with the right sign). Its mean signed error is -9.8%, and its largest is 3.71 Å². Its differences between related molecules are 38% off, and 10 of the 11 that are clearly not zero have the right sign. On those 13, BEB on G₀W₀'s levels is off by 22.7%, and misses the limits too. On 7 more (alcohols, oxides of nitrogen and C2H2), which are too few to judge, the two are off by 12.5% and 20.6%, or 16.1% and 19.5% with a rough value for SiMe4.", "The rates, and the cross sections away from the peak, aren't checked.", "On 240 measured photoelectron bands up to 20 eV, of 50 small closed-shell molecules with no metal (matched in order), G₀W₀ is off by a mean of 0.24 eV (1.6%) and at most 1.0 eV, which passes the limit of 3% that was set beforehand. On 58 measured first bands of closed shells, many with heavy atoms, G₀W₀ is off by a mean of 0.15 eV (1.3%) and at most 0.5 eV, which passes the limit of 3% that was set beforehand. Radicals' aren't checked.", "On 16 measured polarisabilities (of hydrides, halides, three metallocenes and OsO4), ωB97M-V is off by a mean of 0.31 Å³ (3.6%), which passes the limit of 6% that was set beforehand, as do its trends. It had no case like this one, so this counts as unchecked."], "vertical_ionisation_energy_eV": {"ωB97M-V": 10.35, "PBE0-D3(BJ)": 9.97, "r²SCAN-D4": 9.69, "B2GP-PLYP-D3(BJ)": 10.25, "CCSD(T)": 10.48}, "Hartree–Fock_orbitals_[binding_eV,kinetic_eV,electrons]": [[11.3, 25.2, 4, "moved to the ionisation energy"], [11.7, 24.9, 4], [12.4, 23.7, 4], [12.8, 24.5, 2], [14.7, 25.1, 4], [15.3, 26.9, 2], [15.5, 22.9, 2], [16.7, 26.9, 2], [17.3, 25.3, 4], [17.8, 23.7, 2], [18.9, 23.4, 2], [23.9, 26.2, 2], [27.2, 34.0, 2], [29.0, 15.3, 4], [30.2, 18.3, 2], [31.5, 17.5, 2], [210.2, 297.0, 2], [307.3, 435.9, 4]], "BEB_cross_section_Å²": {"12 eV": 0.518, "15 eV": 2.64, "20 eV": 7.17, "30 eV": 13.7, "50 eV": 19.0, "70 eV": 20.0, "100 eV": 19.3, "200 eV": 14.9, "500 eV": 8.59, "1000 eV": 5.16}, "its_peak": {"eV": 71, "Å²": 20.0}, "BEB_rate_coefficient_for_Maxwellian_electrons_m³_per_s": {"kT = 2 eV": {"value": 3.9e-16, "with_the_methods'_highest_and_lowest_ionisation_energies": [3.8e-16, 5.1e-16]}, "kT = 3 eV": {"value": 3.6e-15, "with_the_methods'_highest_and_lowest_ionisation_energies": [3.5e-15, 4.2e-15]}, "kT = 5 eV": {"value": 2.5e-14, "with_the_methods'_highest_and_lowest_ionisation_energies": [2.5e-14, 2.7e-14]}, "kT = 10 eV": {"value": 1.4e-13, "with_the_methods'_highest_and_lowest_ionisation_energies": [1.4e-13, 1.4e-13]}}, "on_G₀W₀'s_levels": {"G₀W₀_levels_[binding_eV,kinetic_eV,electrons,make-up]": [[10.6, 25.5, 4, "80% Cl 3p"], [11.0, 25.1, 4, "96% Cl 3p"], [11.6, 23.7, 4, "96% Cl 3p"], [12.1, 25.2, 2, "42% S 3p, 27% Cl 3p"], [13.8, 25.5, 4, "52% Cl 3p"], [14.4, 23.3, 2, "46% Cl 3p"], [14.4, 27.9, 2, "42% C 2p, 22% H 1s"], [15.6, 27.3, 2, "59% C 2p, 34% H 1s"], [16.1, 25.8, 2, "50% C 2p, 21% H 1s"], [16.2, 25.6, 2, "33% Cl 3p, 30% C 2p"], [16.6, 23.7, 2, "53% C 2p, 26% H 1s"], [17.4, 23.6, 2, "24% C 2p, 21% S 3p"], [21.3, 27.3, 2, "25% H 1s, 23% C 2s"], [24.1, 34.8, 2, "52% C 2s, 33% H 1s"], [24.4, 15.5, 4, "79% Cl 3s"], [25.5, 17.7, 2, "58% Cl 3s"], [26.9, 18.1, 2, "33% S 3s, 20% C 2s"], [189.4, 296.6, 2, "100% B 1s", "DFT's"], [281.3, 435.5, 4, "99% C 1s", "DFT's"]], "BEB_cross_section_Å²": {"12 eV": 0.67, "15 eV": 3.32, "20 eV": 8.55, "30 eV": 15.8, "50 eV": 21.4, "70 eV": 22.3, "100 eV": 21.3, "200 eV": 16.3, "500 eV": 9.32, "1000 eV": 5.58}, "its_peak": {"eV": 68, "Å²": 22.3}, "BEB_rate_coefficient_for_Maxwellian_electrons_m³_per_s": {"kT = 2 eV": 4.8e-16, "kT = 3 eV": 4.3e-15, "kT = 5 eV": 3e-14, "kT = 10 eV": 1.6e-13}, "agreement": "Its first level, at 10.57 eV, is 2% above ωB97M-V's vertical ionisation energy. Its peak is 11% above that on Hartree–Fock's levels, and its rate at kT = 3 eV is 21% above theirs."}, "in_ωB97M-V": {"dipole_moment_D": 6.17, "mean_polarisability_Å³": 15.4}, "atoms_in_ωB97X-D3(BJ)_Å": "B 0.000 0.000 0.000; Cl 0.479 1.623 -0.678; Cl -1.730 -0.443 -0.354; Cl 0.484 -0.222 1.741; C 0.713 -1.077 -2.670; S 1.035 -1.411 -0.943; C 2.728 -0.858 -0.785; H 0.926 -0.022 -2.888; H -0.351 -1.287 -2.839; H 1.332 -1.747 -3.281; H 3.375 -1.529 -1.365; H 2.981 -0.918 0.281; H 2.811 0.180 -1.131", "run_times": ["ωB97X-D3(BJ) relaxations of a neutral species, with its vibrations, and its single points in four functionals and with spin–orbit coupling, and its ions at that structure, its Hartree–Fock orbitals and its dipole in small fields, in PySCF (13 atoms): 437 s on 8 vCPUs (AMD EPYC).", "ωB97X-D3(BJ) single points of a neutral and its cation, with the neutral's Hartree–Fock orbitals and G0W0 levels, in PySCF (13 atoms): 89 s on 8 vCPUs (Intel Xeon)."]}